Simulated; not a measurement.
{"formula": "WCr2Si6", "space_group": "C222", "property": "spin–orbit splittings at the band edges", "method": {"name": "r²SCAN with spin–orbit coupling", "program": "dft", "known_error": "In our tests on 11 semiconductors with no atom heavier than tellurium, r²SCAN's split-off energies were typically 5% under the measured ones (in Carrier and Wei, arXiv:cond-mat/0403409), while its gaps are usually too narrow, and its spin splittings have had only one test against measurement (Sakano et al., arXiv:1205.3005)."}, "notes": ["The bands, and so the gap, were made self-consistent with spin–orbit coupling, with no atom moved.", "Coordinates of k are in the reciprocal axes of the conventional cell.", "The remaining notes are on the crystal's structure and ground state.", "r²SCAN puts the magnetic metals Cr, Fe and Co too low in energy beside many of their compounds, so one that has been made can seem unstable, most of all where that element is among its competing phases.", "In an intermetallic compound, boride, carbide or silicide of a transition metal, the gap in r²SCAN can be too wide as well as too narrow."], "caution": "Some of these results are doubtful; see the notes after them.", "values": {"r²SCAN_gap_without_the_coupling_eV": 0.39, "r²SCAN_gap_with_the_coupling_eV": 0.39, "valence_top_at": "near k = (0.5, 0.49, 0.5)", "conduction_bottom_at": "zone-boundary point k = (0, 1, 0)", "valence_spin_splitting_meV": 2, "valence_spin_splitting_coefficient_α_eV_Å": 0.12, "conduction_spin_splitting_meV": 0, "conduction_spin_splitting_coefficient_α_eV_Å": "under 0.05"}, "structure": {"cell": {"a": 4.473, "b": 7.699, "c": 6.407}, "sites": [["W", "2a", 0, 0, 0], ["Cr", "4k", 0.25, 0.25, 0.6647], ["Si", "4g", 0, 0.3333, 0], ["Si", "8l", 0.2432, 0.4154, 0.3398]], "relaxed_in": "r²SCAN", "starting_structure": "a calculated one from the Alexandria database"}, "ground_state": {"method": "r²SCAN", "program": "dft", "energy_above_hull_meV_per_atom": 57, "magnetic_order": "none"}, "notes_on_the_results": {"notes": ["r²SCAN's gap with the coupling, 0.39 eV, is well under HSE06's with spin–orbit coupling, 1.13, which can make the spin splittings many times too large.", "Without the coupling, neither edge is a threefold level that lies clear of the other bands, so no split-off energy is given.", "Spins at the valence edge: the band's two branches lie 2.0 meV apart. The edge lies 0.008 Å⁻¹ from the zone-boundary point k = (0.5, 0.5, 0.5), where time reversal makes them meet, and under 1 meV higher than the band there. Near that point they part by 2αk, with a linear coefficient α of 0.12 eV Å roughly along [2 −3 0], 0.07 roughly along [3 1 0], and next to nothing at right angles to both. The spins mix Rashba's pattern with a radial one. Their component along any one axis makes up at most 77% of their squared length, with each direction of k weighted by its splitting squared. Rashba's pattern makes up 81% of the spins' squared length, with the same weights.", "Spins at the conduction edge: the band's two branches lie within 1 meV of each other. Near the zone-boundary point k = (0, 1, 0) they have no splitting that is linear in k, or one with a coefficient under 0.05 eV Å. The fit gives about 0.020, which is too small to be resolved here."]}, "run_times": {"this_property": ["r²SCAN+SOC single point with band energies (9 atoms, 144 k-points, with a search for the band edges over many further k-points): 23 s on 16 vCPUs (AMD EPYC)."]}}